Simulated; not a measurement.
{"formula": "CaGa2Se4", "space_group": "Fddd", "property": "point defect", "of": {"defect": "Se vacancy", "site": ["Se", "32h", 0.0016, 0.2501, 0.6636]}, "method": {"name": "HSE06 supercell at one k-point, with the atoms held where r²SCAN left them after a search in PBEsol, and corrected for its size", "program": "VASP 6.6.1, with our DFT code for the band gap and the permittivities, and pydefect 0.10.1 for the correction", "known_error": "Seven anion vacancies' levels were 0.5 eV from measured ones on average."}, "notes": ["Only the nearest neighbours are listed, so longer bonds may be left out.", "The remaining notes are on the crystal's structure and ground state.", "The gap in r²SCAN is typically 20 to 30% too narrow, by our tests."], "caution": "Some of these results are doubtful; see the notes after them.", "structure": {"origin_choice": 2, "cell": {"a": 12.737, "b": 21.107, "c": 21.213}, "sites": [["Ca", "8a", 0.125, 0.125, 0.125], ["Ca", "8b", 0.125, 0.125, 0.625], ["Ca", "16g", 0.125, 0.125, 0.3729], ["Ga", "32h", 0.0848, 0.3044, 0.2497], ["Ga", "32h", 0.1237, 0.2612, 0.7506], ["Se", "32h", 0.0021, 0.0932, 0.2486], ["Se", "32h", 0.016, 0.083, 0.7514], ["Se", "32h", -0.0016, 0.2502, 0.1631], ["Se", "32h", 0.0016, 0.2501, 0.6636]], "relaxed_in": "r²SCAN", "starting_structure": "a measured one from the Crystallography Open Database"}, "values": {"host_band_gap_eV": 3.03, "stable_charges": [2, 0, -1, -2], "further_charges_may_be_stable": true, "transition_levels": [{"charges": "+2/0", "above_valence_band_eV": 1.37, "below_conduction_band_eV": 1.67}, {"charges": "0/-1", "above_valence_band_eV": 2.41, "below_conduction_band_eV": 0.62}, {"charges": "-1/-2", "above_valence_band_eV": 2.5, "below_conduction_band_eV": 0.54}]}, "ground_state": {"method": "r²SCAN", "program": "our DFT code", "energy_above_hull_meV_per_atom": 0, "magnetic_order": "none"}, "notes_on_the_results": {"notes": ["Charges from +2 to −2 were calculated, in a supercell of 56 atoms whose images lie 12.3 Å apart. There, at one mean-value k-point, away from Γ, VASP relaxed 16 defect structures with PBEsol, and then, with r²SCAN, the best at each charge that the defect held. A relaxation stops, often at its first step in the second functional, once it is predicted to gain under 4 meV more in the first or 8 meV in the second, and that gain is counted. One that runs out of steps may have up to 50 meV left. The size correction (after Kumagai and Oba) uses a static permittivity of 9.8 to 12.6 by axis. Of three sites it is on the one that is lowest at a charge of +2, by 0.11 and 0.29 eV in PBEsol. Its other charges were started only there, and on another site its levels may differ. Of the four sites that Se has, only three were calculated.", "VASP then ran HSE06 on five of the defect's structures and on the perfect cell, with the atoms held. Those are the states that were stable in r²SCAN or might become so, and the hybrid hasn't tested any other charge. The valence-band top is the perfect cell's highest level, moved by r²SCAN's step from its k-point to the true top, and the gap of 3.0 eV is HSE06's by our DFT code.", "As the Fermi level rises through the gap, the defect's charge seems to go from +2 to 0, then −1, then −2. (+2/0) lies 1.37 eV above the valence-band top and 1.67 eV below the conduction-band bottom. It takes more than one electron at once (negative U), and there the charge +1 lies 0.62 eV higher. (0/−1) lies 2.41 eV above the valence-band top and 0.62 eV below the conduction-band bottom. (−1/−2) lies 2.50 eV above the valence-band top and 0.54 eV below the conduction-band bottom.", "Counting from the valence-band top, the study from r²SCAN's energies, in the same gap, has (+2/0) at 1.25 eV; (0/−1) at 2.28 eV; (−1/−2) at 2.45 eV.", "At a charge of +2, one Ga atom nearby moves 1.0 Å away from the site, and then has 4 Se at 2.31 to 2.78 Å, while one other Ga atom moves 1.0 Å away from the site. At a charge of 0, its 2 nearest Ga (at first 2.43 Å away) move about 0.25 Å inwards. At a charge of −1, with one unpaired electron and 55% of the atoms' spin on two Ga, its 2 nearest Ga (at first 2.43 Å away) move about 0.45 Å inwards. At a charge of −2, its 2 nearest Ga (at first 2.43 Å away) move about 0.6 Å inwards.", "The study in r²SCAN has these doubts, which the hybrid hasn't tested. With the Fermi level at the conduction-band bottom, Ga on Se's site and a distant vacancy of Ga together cost 0.8 eV less, so there this vacancy may turn into such a pair. A separate search, for the crystal's doping limits, found this defect lower, with a formation energy at the valence-band top of 4.16 eV at a charge of −1 and 6.57 eV at −2, though perhaps on another site. So a stable charge or a level may be missing or wrong here.", "The charge −1 is stable by only 0.04 eV, which is within this method's error, so it may not be stable at all. HSE06 often makes so wide a gap too narrow, by a few tenths of an eV or, in the widest, by over 2 eV, so levels may lie further from one edge or both than is given, and one just inside the true gap may be missed.", "The remaining notes are on the crystal's structure and ground state.", "An estimate puts this formula's other structure higher. It rests on a stored DFT result in our DFT code's r²SCAN+rVV10, shifted by a fit to the scale of our DFT code's r²SCAN. Only the shift depends on a structure that a learned potential relaxed."]}, "run_times": {"this_property": ["Our DFT code, r²SCAN single point (56 atoms, 2×2×2 k-mesh): 39 s on 4 vCPUs (AMD EPYC).", "Our DFT code, HSE06 single point with band energies (56 atoms, 4 k-points, bands at 3 k-points): 15 min on 32 vCPUs (AMD EPYC).", "Our DFT code, r²SCAN single point with band energies (56 atoms, 3×3×3 k-mesh, bands at 4 k-points): 35 s on 16 vCPUs (AMD EPYC).", "Our DFT code, r²SCAN DFPT Γ-point phonons, permittivity and Born charges with their ground state (56 atoms, 16 k-points, further k-points of its own for the field's response): 9.6 min on 16 vCPUs (AMD EPYC).", "pydefect, finite-size charge corrections, 20 runs: 2 to 3 s each on 4 vCPUs, summing to 46 s.", "Its runs, timed or not, include those on the perfect crystal, and the semilocal search for the defect's structures."]}}